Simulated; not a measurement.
{"formula": "CaCoGa2", "space_group": "R-3m", "property": "optical response and colour of a metal", "method": {"name": "r²SCAN", "program": "dft", "known_error": "In our tests on 21 metals, its reflectance near 633 nm missed the measured one by 4 percentage points in the median, but by 19 to 28 in copper, TiN and AuAl₂, and in an earlier test by 38 in VN."}, "notes": ["The spectrum is that of independent particles, without local fields or spin–orbit coupling. The free electrons' damping isn't calculated, but taken as 0.1 eV. The transitions between bands are smeared by 0.1 eV, and their lifetimes, which would smooth peaks and dips, are left out.", "A reflectance is a flat surface's at normal incidence, and the colour is that of its mirror reflection in daylight. They and ε are means over polarisations. The film is free-standing and has that mean ε, and the sunlight is AM1.5G. The sphere is far smaller than the wavelength, and a value for a range is a mean over photon energy.", "These are the figures of the magnetic order that is given, and can change much with that order. The plasma energy and colour can be far off if the moments are false.", "The lowest plasmon is taken as the first energy at which ε₁ rises through zero with an ε₂ under 2, or under 5 if that zero is sharp. The strongest peak of energy loss can lie far higher. Over 8 eV ε₁ often grazes zero, so the plasmon can be many eV wide, and another zero could have counted. Its energy hasn't been tested against measurement.", "The remaining notes are on the crystal's structure and ground state.", "r²SCAN puts the magnetic metals Cr, Fe and Co too low in energy beside many of their compounds, so one that has been made can seem unstable, most of all where that element is among its competing phases.", "A non-collinear magnetic order, of which none was calculated, may be lower."], "caution": "The crystal's structure or ground state is in some doubt; see the notes after the results.", "structure": {"cell": {"a": 4.08, "c": 15.737}, "sites": [["Ca", "3a", 0, 0, 0], ["Co", "3b", 0, 0, 0.5], ["Ga", "6c", 0, 0, 0.2031]], "relaxed_in": "r²SCAN", "starting_structure": "a calculated one from the Alexandria database"}, "values": {"unscreened_plasma_energy_of_free_electrons_eV": 3.58, "polarisation_of_plasmon_and_onset": "across c", "lowest_plasmon_eV": 13.32, "interband_onset_eV": null, "reflectance_percent": {"450 nm": 51, "550 nm": 59, "633 nm": 63, "650 nm": 63}, "permittivity_at_633_nm": {"ε1": -9.3, "ε2": 12}, "interband_ε2": {"0.5 eV": 54, "0.75 eV": 54, "1 eV": 44, "1.25 eV": 30, "1.5 eV": 21, "2 eV": 11, "3 eV": 4.2, "5 eV": 7.6}, "plasmonic_quality_−ε1/ε2_at_633_nm": 0.77, "colour_CIELAB": {"L*": 81, "a*": 1, "b*": 9, "C*": 9}, "sunlight_absorbed_by_an_opaque_piece_percent": 40, "daylight_through_a_10_nm_film_percent": 42, "width_of_hyperbolic_range_eV": null, "absorption_of_a_small_sphere_in_water_um2_per_um3": {"400 to 700 nm": 28, "700 to 1350 nm": 4.5}, "mean_interband_ε2_from_800_to_2500_nm": 40}, "ground_state": {"method": "r²SCAN", "program": "dft", "energy_above_hull_meV_per_atom": 145, "magnetic_order": "antiferromagnetic"}, "notes_on_the_results": {"notes": ["The free electrons' plasma energy is 3.58 eV (4.3 across c and 1.2 along c). The plasmon is given for light polarised across c, where the crystal conducts best. That polarisation's ε₁ first rises through zero at 3.40 eV, but with an ε₂ of 5.0 that is too damped to count as a plasmon. The lowest zero that is sharp, or has little loss, is the plasmon at 13.32 eV.", "Up to 8 eV, the mean ε₂ of the transitions between bands has a local peak of 7.9 at 4.8 eV. For light polarised across c, the ε₂ of the transitions between bands is already over 1 at 0.3 eV, the lowest energy that is looked at, so no onset is given. A clear window, in which it stays under 1 just above the plasmon, is looked for only where the plasmon lies under 5 eV.", "At 633 nm, by axis, ε is −15 + 13i across c and 2.2 + 11i along c. Depending on the polarisation, the reflectance runs from 40 to 76%, a contrast of 36 points.", "Between 0.5 and 5 eV, a small sphere of it in water absorbs with its most prominent peak at 2.97 eV, where its cross-section for each volume is 54 μm² per μm³ and ε is −3.2 + 4.4i for the polarisation that absorbs most. The sphere's plasmon needs ε₁ near −3.5 and a small ε₂.", "From 0.31 eV to 0.40 eV the crystal is hyperbolic: ε₁ is negative for one polarisation and positive for another, and in both larger in size than ε₂. The loss matters least at 0.34 eV, where ε is −85 + 130i across c and 16 + 10i along c. Its lower end is set by the positive ε₁, and just beyond it ε is 12 + 13i at 7° from c. Its upper end is set by the negative ε₁, and just beyond it ε is −86 + 87i across c.", "The order of its spins splits polarisations that the structure makes alike, so its contrast between polarisations and any hyperbolic range may owe something to that order, and aren't given as values.", "The remaining notes are on the crystal's structure and ground state.", "Another structure of this formula, one built by analogy with a form of CaNiGa₂, in space group Cmcm, lies 18 meV per atom below the crystal.", "Only some starts reach its moments, and DFT often gives such a metal moments that the real one lacks, so this one's may not be real."]}, "run_times": {"this_property": ["r²SCAN single point with independent-particle optics (8 atoms, 2,000 k-points, 119 bands, k·p interpolation between the k-points, spin-polarised): 6.0 min on 16 vCPUs (Intel Xeon)."]}}